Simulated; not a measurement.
{"formula": "Cs2Th2S5", "space_group": "Cmce", "property": "electric field gradients and quadrupole couplings", "method": {"name": "r²SCAN+rVV10", "program": "dft", "known_error": "In our tests on 74 crystals, 83 quadrupole couplings of various elements lay typically 10% from the measured ones, and within 25% four times in five, though small ones can be far off."}, "notes": ["The gradients are for atoms at rest. Vzz is the tensor's principal value of largest size. A coupling is the size of eQVzz/h, for the isotope's tabulated quadrupole moment Q (Stone, IAEA, INDC(NDS)-0833, 2021). A site's number counts its element's sites in the structure's order.", "Spin–orbit coupling is left out, which can move the gradients at and beside Th. In our tests it moved some heavy elements' by next to nothing, and Bi's in Bi₂Se₃ by over half.", "We haven't compared a gradient at Th with measurement, so the known error doesn't cover it.", "The remaining notes are on the crystal's structure and ground state.", "The gap in r²SCAN+rVV10 is typically 20 to 30% too narrow, by our tests.", "With spin–orbit coupling a gap in r²SCAN+rVV10 is usually too narrow, so it needn't be nearer the real one than the gap without."], "caution": "Some of these results are doubtful; see the notes after them.", "values": {"sites": {"Cs": {"Vzz_1e21_V_per_m2": -10.8, "asymmetry": 0.48, "isotope": "133Cs", "quadrupole_coupling_size_MHz": 0.899, "highest_NQR_line_MHz": 0.188}, "Th": {"Vzz_1e21_V_per_m2": -9.29, "asymmetry": 0.26, "isotope": "229Th", "quadrupole_coupling_size_MHz": 699, "highest_NQR_line_MHz": 207}, "S1": {"Vzz_1e21_V_per_m2": -5.06, "asymmetry": 0.01, "Vzz_axis": "along a", "isotope": "33S", "quadrupole_coupling_size_MHz": 8.49, "highest_NQR_line_MHz": 4.25}, "S2": {"Vzz_1e21_V_per_m2": 3.21, "asymmetry": 0.93, "Vzz_axis": "at 87° to its shortest bond (to Th)", "isotope": "33S", "quadrupole_coupling_size_MHz": 5.38, "highest_NQR_line_MHz": 3.05}}}, "structure": {"cell": {"a": 16.712, "b": 7.899, "c": 7.905}, "sites": [["Cs", "8d", 0.2089, 0, 0], ["Th", "8f", 0, 0.1652, 0.3347], ["S", "4a", 0, 0, 0], ["S", "16g", 0.1044, 0.1436, 0.6434]], "relaxed_in": "r²SCAN+rVV10", "starting_structure": "a calculated one from the Alexandria database"}, "ground_state": {"method": "r²SCAN+rVV10", "program": "dft", "energy_above_hull_meV_per_atom": 0, "magnetic_order": "none"}, "notes_on_the_results": {"notes": ["By Löwdin's projections, S1's p orbital along the axis of Vzz holds 1.64 electrons, and the two across it 1.51 each on average; S2's p orbital along the axis of Vzz holds 1.52 electrons, and the two across it 1.56 each on average. These counts move charge from anions to cations, so they compare only between sites with like neighbours, and to about 0.03 electron. In our tests an imbalance of under 0.2 electron followed the gradient poorly.", "Where the asymmetry is near 1, Vzz's sign and axis say little."]}, "run_times": {"this_property": ["r²SCAN+rVV10 single point with electric field gradients (18 atoms, 90 k-points): 11 s on 16 vCPUs (AMD EPYC).", "r²SCAN+rVV10 single point (18 atoms, 90 k-points): 16 s on 16 vCPUs (Intel Xeon).", "Together these used 7.2 vCPU-minutes."]}}